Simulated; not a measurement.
{"formula": "TiS3", "space_group": "P2_1/m", "property": "the band gap in LAK, TASK, mTASK or HLE17, semilocal stand-ins for a hybrid", "method": {"name": "a meta-GGA made for gaps, starting from the crystal as relaxed in r²SCAN+rVV10", "program": "VASP 6.6.1", "settings": {"functional": "LAK"}, "run_in": "LAK", "in_general": "Each meta-GGA is self-consistent on the ground state's structure and magnetic order, without spin–orbit coupling. In our tests against measured gaps, mean errors for s–p semiconductors and wide-gap insulators were: TASK +0.1 and −0.5 eV, mTASK +0.4 and +0.5, LAK −0.2 and −2.4, HLE17 −0.3 and −1.7, and r²SCAN −0.6 and −2.5. All were low for oxides with empty d shells, and TASK averaged −0.7 in oxides and fluorides. VASP gives the levels, and our own scripts find the band edges. Any check in GPAW calls Libxc through a wrapper of our own for LAK and HLE17, and makes some of its PAW files afresh."}, "values": {"band_gap_in_LAK_in_eV": 0.68, "excess_of_the_least_direct_gap_over_the_band_gap_in_LAK_in_eV": 0.02}, "structure": {"cell": {"a": 4.996, "b": 3.402, "c": 8.818, "beta": 97.44}, "sites": [["Ti", "2e", 0.2155, 0.25, 0.3476], ["S", "2e", 0.0293, 0.25, 0.822], ["S", "2e", 0.6227, 0.25, 0.8254], ["S", "2e", 0.7381, 0.25, 0.4498]], "relaxed_in": "r²SCAN+rVV10", "starting_structure": "a measured one from the Crystallography Open Database"}, "notes_on_the_results": {"notes": ["Band gap in LAK, by VASP, on the structure that r²SCAN+rVV10 gave: 0.68 eV, indirect, from Γ to the zone-boundary point k = (0, 0, 0.5). The least direct gap is 0.70 eV, at the zone-boundary point k = (0, 0, 0.5). Here k is in the reciprocal axes of the conventional cell.", "Band gap in r²SCAN+rVV10 itself, by our DFT code in the ground state: 0.48 eV, indirect, from Γ to the zone-boundary point k = (0, 0, 0.5)."]}, "run_times": {"this_calculation": ["VASP, LAK ground state and band-edge search (8 atoms, 126 k-points): 2.8 min on 16 vCPUs (Intel Xeon)."]}}